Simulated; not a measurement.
{"formula": "HgTeO3", "space_group": "P-1", "property": "orbital make-up of the electronic states", "method": {"name": "r²SCAN, with Löwdin's projections of the states", "program": "our DFT code", "known_error": "In our tests on 61 crystals, our DFT code and VASP agreed within 0.05 eV on a centre and 1 point on a share nine times in ten, but another choice of orbitals often changes a share by 10 to 60% of itself, and typically moves a centre by 0.1 eV, or by 0.3 for an early metal's d and 0.7 for a metal's p."}, "notes": ["Our DFT code projects the states on free atoms' orbitals, made orthogonal by Löwdin's method, and our own script averages over energy, so counts and shares are approximate.", "A shell's centre is the mean energy of the middle 80% of its filled states, over all its element's atoms, and its marks are the means around their 10% and 90% points. Its count includes its share of the bonds, so a formally empty shell has one too.", "What a shell has below the lowest energy that is counted, as in the 2s bands of N, O and F, is left out, so its count can be short.", "Energies are from the valence-band top, and states are counted down to −12 eV, or −17 for Hg 5d and Te 5s. A shell may have gaps between its marks, so its centre is a mean and needn't be a level. Weight in a distant band can pull a mark far out, and the centre too.", "The shares of the highest filled and the lowest empty state are means over any states that are degenerate with them. Those within 0.3 eV can differ, since a flatter band nearby can outweigh that state.", "These states are calculated without spin–orbit coupling, which would split Hg 5d and Te 5p.", "The remaining notes are on the crystal's structure and ground state.", "The gap in r²SCAN is typically 20 to 30% too narrow, by our tests."], "caution": "Some of these results are doubtful; see the notes after them.", "structure": {"cell": {"a": 6.229, "b": 7.403, "c": 7.597, "alpha": 93.35, "beta": 114.26, "gamma": 92.45}, "sites": [["Hg", "2i", 0.0497, 0.2213, 0.3432], ["Hg", "2i", 0.4324, 0.5615, 0.7324], ["Te", "2i", 0.0046, 0.3474, 0.8238], ["Te", "2i", 0.471, 0.0226, 0.7413], ["O", "2i", 0.2009, 0.5097, 0.362], ["O", "2i", 0.2023, 0.5449, 0.9841], ["O", "2i", 0.2207, 0.3228, 0.6954], ["O", "2i", 0.2523, 0.9598, 0.4854], ["O", "2i", 0.2655, 0.9448, 0.8521], ["O", "2i", 0.3652, 0.1966, 0.2215]], "relaxed_in": "r²SCAN", "starting_structure": "a calculated one from the Materials Project"}, "values": {"filled_shells": {"Hg 5d": {"electrons_per_atom": 9.8, "centre_eV": -5.1, "lower_mark_eV": -6.2, "upper_mark_eV": -2.8}, "Te 5s": {"electrons_per_atom": 1.3, "centre_eV": -8.05, "lower_mark_eV": -10.2, "upper_mark_eV": -1.0}, "Te 5p": {"electrons_per_atom": 1.9, "centre_eV": -3.95, "lower_mark_eV": -6.4, "upper_mark_eV": -1.1}, "O 2p": {"electrons_per_atom": 5.0, "centre_eV": -2.57, "lower_mark_eV": -6.2, "upper_mark_eV": -0.6}}, "shares_within_0.3_eV_of_the_valence_band_top_percent": {"O 2p": 76, "Hg 5d": 8, "Te 5p": 6, "Te 5s": 6, "the rest": 5}, "shares_within_0.3_eV_of_the_conduction_band_bottom_percent": {"O 2p": 28, "Te 5p": 16, "Hg 5d": 4, "Te 5s": 1, "the rest": 52}, "shares_of_the_highest_filled_state_percent": {"O 2p": 74, "Hg 5d": 11, "Te 5p": 4, "Te 5s": 4, "the rest": 7}, "shares_of_the_lowest_empty_state_percent": {"O 2p": 23, "Te 5p": 20, "Hg 5d": 4, "the rest": 54}}, "ground_state": {"method": "r²SCAN", "program": "our DFT code", "energy_above_hull_meV_per_atom": 12, "magnetic_order": "none"}, "notes_on_the_results": {"notes": ["The rest of the states lies in shells that aren't named, such as most elements' outer s, or in no orbital, as between the atoms. At the conduction-band bottom it is so large that the named shells are a poor description. Most metals' empty p shells aren't projected on, so their neighbours' counts and shares take in part of that weight.", "The remaining notes are on the crystal's structure and ground state.", "Only estimates put some other structures of this formula higher, so one may still be lower. They rest partly on a stored DFT result in our DFT code's r²SCAN+rVV10, shifted by a fit to the scale of our DFT code's r²SCAN, and partly on a structure that a learned potential relaxed, and DFT didn't."]}, "run_times": {"this_property": ["Our DFT code, r²SCAN single point with density of states (20 atoms, 80 k-points, 640-point k-mesh for the density of states): 73 s on 16 vCPUs (AMD EPYC)."]}}